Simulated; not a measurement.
{"property": "adsorption energy", "adsorbate": "HNMe2", "adsorbate_name": "dimethylamine", "adsorbate_formula": "C2H7N", "surface": "bare Re(0001)", "series": ["Adsorption of HNMe2 on the close-packed faces of bare metals, changing the metal"], "definition": "The energy of the slab with one adsorbate, less those of the relaxed clean slab and the free adsorbate, so that a negative one means binding. It has no zero-point, thermal or spin–orbit term.", "method": "Plane-wave PAW DFT, with a dipole correction and Gaussian smearing of 0.2 eV, extrapolated to none. r²SCAN+rVV10 relaxed the slabs at a cutoff of 570 eV with a shifted 2×2 mesh, and their energies are single points with a Γ-centred 3×3 mesh. rev-vdW-DF2 and vdW-DF2 each relaxed the lowest structure and its references again, with no search of its own (so a looser form may be lower in it) and with the slab scaled to its own lattice, at 510 eV (570 for vdW-DF2). The free adsorbate is in a box, at Γ with 0.01 eV of smearing, relaxed from a conformer that the learned potential OrbMol chose. The DFT code's cutoffs are the middle of a smooth edge, and its single points have its search for lower electronic states. The slab's runs have no spin.", "slab": "The slab was cut from the bulk crystal, with 4 atomic layers. The lowest 2 are held at the bulk's places. Its cell has 64 Re, and one adsorbate on one side, which is 0.95 per nm².", "search": "The learned potential PET-MAD with D3 and another learned potential proposed poses from 240 starts and 48 further moves. DFT took a few steps in 9 trials, and went on to relax 2. The search was for the whole molecule, and didn't look for its reactions, whose products may lie much lower. Starts were put in contact, so a barrier may lie between the gas and a structure here.", "known_errors": "Against 16 measured energies of NH₃ and small organic molecules on Cu, Ag, Au and Pt, r²SCAN+rVV10 failed our check. It missed them by 0.22 eV on average (31% of their mean), always binding too strongly, and changes between like cases by 0.22 eV (42%). The other methods' errors in the energies were 11% in rev-vdW-DF2, 34% in vdW-DF2 and 55% in RPBE (4 cases). Against the RPA on its own structures, on Cu, Ru, Mo and TiN, r²SCAN+rVV10 bound molecules more strongly by 0.42 eV on average (44%, in 38 cases), and atoms and radicals by 0.45 eV (12%, in 17). rev-vdW-DF2 did so by 21% and 13%. In 70 random cases, two searches that were at least as thorough as this one differed by over 0.05 eV in five (by up to 1.2 eV, or about 50%), and in a sixth only one of them found a minimum with the molecule whole. So a lower structure is missed in a few per cent or more. In 25 cases, 1.3 to 2 times the area moved the energy by 0.02 eV on average (1%), and 0.19 at most. On ten metallic faces two more held layers moved CO's and O's energies by 0.06 eV on average (2%), and by 0.13 at most.", "adsorption_energy_eV": {"r²SCAN+rVV10": -1.52, "rev-vdW-DF2": -1.34, "vdW-DF2": -0.97}, "agreement": "The 3 functionals agree on the sign. They span 0.55 eV, or 36% of r²SCAN+rVV10's value.", "log10_of_the_desorption_rate_per_s": {"about": "Only an estimate, which takes the binding energy for the barrier. Its prefactor of 1e16 per second is assumed, and could be off by two or three powers of ten. Each 0.1 eV of error in the energy is about another, and r²SCAN+rVV10 mostly binds too strongly, so the true rate is probably higher, and may lie outside the range. A reaction may come first.", "150 °C": {"r²SCAN+rVV10": -2, "range_over_the_functionals": [-2, 4]}, "300 °C": {"r²SCAN+rVV10": 3, "range_over_the_functionals": [3, 7]}}, "in_r²SCAN+rVV10": {"geometry": {"about": "A bond here is a distance within 0.4 Å of the sum of two covalent radii, or 0.3 Å with H.", "binding": "Its N is bonded to 1 Re of the surface.", "bonds_to_the_surface": {"adsorbate N (which had bonds to 2 C and 1 H) to surface Re": {"ang": [2.3], "bond_index_ICOBI": [0.33]}}, "height_of_its_lowest_N_over_the_outermost_Re_ang": 2.4, "its_most_changed_bonds_free_and_adsorbed_ang": {"C–N": [[1.452, 1.475], [1.452, 1.475]]}, "angles_free_and_adsorbed_deg": {"at its bonded N": [[109.4, 109.4, 112.1], [107.5, 107.5, 109.6]]}, "largest_move_in_the_slab_but_for_H_ang": {"Re": 0.11}, "shortest_distance_to_its_periodic_images_ang": 6.82}, "parts_of_the_energy_eV": {"straining_the_slab": 0.1, "straining_the_adsorbate": 0.03, "joining_the_two_in_those_shapes": -1.65}, "rVV10's_term_within_the_whole_eV": -0.4, "bader_charges_e": {"net_on_the_adsorbate's_atoms": 0.06, "at_its_closest_bonds_before_and_after": {"adsorbate N (which had bonds to 2 C and 1 H)": [-1.03, -1.07], "surface Re": [-0.08, 0.13]}}, "dipole_of_the_free_adsorbate_debye": 0.97, "work_function_clean_and_covered_eV": [5.11, 4.08], "d_band_centre_of_the_clean_site_from_the_fermi_level_eV": {"Re": -0.39}, "other_relaxed_structures": [{"binding": "Its H is near enough to the surface's Re for a long or partial bond.", "closest_bonds": ["adsorbate H (which had bonds to 1 C) to surface Re, 2.15 Å"], "energy_from_the_same_zero_eV": -0.76}], "structure": {"about": "In Å, from the slab's nearest atom, with z along the outward normal.", "cell_ang": [[11.006, 0.0, 0.0], [-5.503, 9.532, 0.0], [0.0, 0.0, 28.0]], "adsorbate": ["C -1.01 -0.82 2.96", "N 0.05 -0.03 2.30", "C 0.18 1.28 2.96", "H -1.02 -1.83 2.55", "H -0.84 -0.86 4.04", "H -1.97 -0.35 2.75", "H 0.93 -0.53 2.43", "H 1.05 1.81 2.56", "H 0.30 1.16 4.04", "H -0.71 1.87 2.76"], "nearest_atoms_of_the_slab": ["Re 0.00 0.00 0.00", "Re -1.37 -2.40 -0.12", "Re 1.40 2.39 -0.12", "Re -1.38 2.39 -0.13", "Re -2.76 0.00 -0.13", "Re 2.78 0.00 -0.12", "Re 1.39 -2.40 -0.12", "Re 0.01 -4.77 -0.11", "Re 0.01 4.76 -0.11", "Re 4.13 2.38 -0.11"]}}, "as_the_other_functionals_relaxed_it": {"rev-vdW-DF2": {"lattice_longer_by_percent": 0.5, "bond_from_its_N_to_Re_ang": 2.31}, "vdW-DF2": {"lattice_longer_by_percent": 3.0, "bond_from_its_N_to_Re_ang": 2.45}}, "orbital_levels_from_the_vacuum_eV": {"about": "An empty level within 1.2 eV of the vacuum is left out.", "r²SCAN+rVV10": {"free_adsorbate": {"highest_filled": -5.28}}}, "runs_below": "They are those on the slab with its adsorbate, and any that ran out of memory. The references' had like inputs, and are left out with their warnings. The first steps were stopped after six on purpose, which the DFT code can call a failure.", "run_times": ["relaxations with a learned potential, and not DFT (74 atoms): 16 s on one shared H100.", "search for poses with the learned potential PET-MAD-S 1.6.0 and D3 (74 atoms): 790 s on 16 vCPUs (AMD EPYC).", "r²SCAN+rVV10 first steps from several poses in the DFT code, 3 runs (74 atoms): 379 to 1,373 s each on 8 vCPUs (AMD EPYC, Intel Xeon).", "r²SCAN+rVV10 relaxation (74 atoms): 184 s on 8 vCPUs (Intel Xeon).", "run in the DFT code that needed more memory: 449 s on 8 vCPUs (AMD EPYC).", "r²SCAN+rVV10 single point (74 atoms): 315 s on 16 vCPUs (AMD EPYC).", "r²SCAN+rVV10 single point (74 atoms): 354 s on 8 vCPUs (AMD EPYC).", "rev-vdW-DF2 relaxation (74 atoms): 1,262 s on 8 vCPUs (Intel Xeon).", "rev-vdW-DF2 single point (74 atoms): 227 s on 8 vCPUs (Intel Xeon).", "vdW-DF2 relaxation (74 atoms): 321 s on 8 vCPUs (AMD EPYC).", "vdW-DF2 single point (74 atoms): 103 s on 8 vCPUs (AMD EPYC)."]}